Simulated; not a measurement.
{"formula": "HfTiN2", "space_group": "R-3m", "property": "surface energy and work function", "of": {"face": "(1 0 -1 4)", "termination": "HfTiN2, with HfTiN2 at 2.20 Å beneath it as cut"}, "method": {"name": "r²SCAN on a slab", "program": "dft", "known_error": "In our r²SCAN tests, work functions were 0.2 eV too low on average and up to 0.7 (37 faces of 16 crystals), and five elements' mean surface energies within 21% of measurement; compounds' are untested."}, "notes": ["The surface stress is rough: in our test on one face of a metal, it went from 0.8 to 1.9 N/m with the mesh and the thickness.", "The slab is bare and stoichiometric. A learned potential (PET-OMat) chose its cut and starting positions, from which r²SCAN relaxed it. A reconstruction may have been missed, and no other thickness was tried.", "The values leave out spin–orbit coupling."], "values": {"surface_energy_J_per_m2": 1.56, "work_function_eV": 2.35, "tensile_surface_stress_averaged_over_directions_N_per_m": 4.3, "outer_atoms_move_out_from_slab_middle_A": {"N": 0.05, "Hf": -0.06, "Ti": -0.17}}, "structure": {"cell": {"a": 3.119, "c": 15.106}, "sites": [["Hf", "3a", 0, 0, 0], ["Ti", "3b", 0, 0, 0.5], ["N", "6c", 0, 0, 0.2474]], "relaxed_in": "r²SCAN", "starting_structure": "a calculated one from the Materials Project", "slab": {"atoms": 28, "thickness_A": 15.4, "surface_cell": {"a": 3.12, "b": 6.19, "gamma": 90.0}}}, "ground_state": {"method": "r²SCAN", "program": "dft", "energy_above_hull_meV_per_atom": 41, "magnetic_order": "none"}, "notes_on_the_results": {"notes": ["The cut breaks 20.7 Hf–Ti (3.10 Å), 10.4 Hf–Hf (3.12 Å), 10.4 Hf–N (2.22 Å), 10.4 Ti–N (2.18 Å) and 10.4 Ti–Ti (3.12 Å) bonds per nm², for the two new faces together."]}, "run_times": {"this_property": ["The learned potential PET-OMat, first guess at the structure, which DFT may not use (4 atoms): 7 s on 4 vCPUs (Intel Xeon).", "The learned potential PET-OMat, screening and relaxations of candidate slabs, 3 runs (at most 112 atoms): from 27 s (1 face) to 54 s (12 faces) on 16 vCPUs, summing to 1.9 min.", "r²SCAN relaxation in a fixed cell (28 atoms, 72 k-points, cell with vacuum, 6 steps): 4.2 min on 4 vCPUs (AMD EPYC 7R13).", "r²SCAN single point, 2 runs: 66 s (4 atoms, 4,860 k-points) and 79 s (28 atoms, 162 k-points, cell with vacuum) on 4 vCPUs.", "r²SCAN relaxation in a fixed cell, 3 runs (cell with vacuum): from 25 s (24 atoms, 84 k-points, 5 steps) to 80 s (48 atoms, 42 k-points, 6 steps) on 16 vCPUs (AMD EPYC), summing to 2.9 min.", "r²SCAN single point, 5 runs: from 31 s (24 atoms, 180 k-points, cell with vacuum) to 93 s (48 atoms, 99 k-points, cell with vacuum) on 16 vCPUs (AMD EPYC), summing to 4.3 min.", "r²SCAN single point (4 atoms, 4,950 k-points): 48 s on 4 vCPUs (AMD EPYC).", "Together these used 2.9 vCPU-hours.", "These runs were for 4 cuts of its faces together."]}}